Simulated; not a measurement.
{"formula": "Zn3Sb4O6F6", "space_group": "I-43m", "property": "point defect", "of": {"defect": "F vacancy"}, "method": {"name": "r²SCAN supercell at one k-point, searched from several starting structures in PBEsol, corrected for its size, and set against HSE06's band edges", "program": "VASP 6.6.1, with our DFT code for the band edges and the permittivity, and pydefect 0.10.1 for the correction", "known_error": "Seven anion vacancies' levels were 0.6 eV from measured ones on average; formation energies were 0.5 eV off for Schottky and Frenkel pairs, nearly all in halides, and a like calculation of neutral oxygen vacancies was 0.8 eV off."}, "notes": ["Charges from +1 to −1 were calculated, in a supercell of 76 atoms whose images lie 11.5 Å apart. There, at one mean-value k-point, away from Γ, VASP relaxed four defect structures with PBEsol, and then, with r²SCAN, the best at each charge that the defect held. A relaxation stops, often at its first step in the second functional, once it is predicted to gain under 4 meV more in the first or 8 meV in the second, and that gain is counted. One that runs out of steps may have up to 50 meV left. The size correction (after Kumagai and Oba) uses a static permittivity of 14.9.", "The band edges are HSE06's, by our DFT code, 4.6 eV apart. Aligned by the mean electrostatic potential, HSE06's valence-band top lies 0.77 eV below r²SCAN's, and its conduction-band bottom 0.31 eV above r²SCAN's, whose gap is 3.49 eV with the supercell's settings. These values leave out spin–orbit coupling, which narrows the ground state's gap by 0.03 eV. Unless it is said below, a deep level stays put while those edges move, so its depth changes by that edge's shift.", "The remaining notes are on the crystal's structure and ground state.", "The gap in r²SCAN is typically 20 to 30% too narrow, by our tests."], "caution": "Some of these results are doubtful; see the notes after them.", "structure": {"cell": {"a": 8.167}, "sites": [["Zn", "6b", 0, 0.5, 0.5], ["Sb", "8c", 0.1608, 0.1608, 0.1608], ["O", "12e", 0.2498, 0, 0], ["F", "12d", 0.25, 0.5, 0]], "relaxed_in": "r²SCAN", "starting_structure": "a measured one from the Crystallography Open Database"}, "values": {"stable_charges": null, "transition_levels": null, "formation_energy_with_fermi_level_at_valence_band_top_eV": null, "formation_energy_with_fermi_level_in_mid_gap_eV": null}, "ground_state": {"method": "r²SCAN", "program": "our DFT code", "energy_above_hull_meV_per_atom": 0, "magnetic_order": "none"}, "notes_on_the_results": {"notes": ["The defect's levels aren't settled, since at a charge of +1 and −1 the whole cell rearranged. Started from the same rearrangement, the perfect supercell falls by 0.82 eV in PBEsol, so at the search's rough settings the crystal itself isn't stable.", "These further numbers aren't settled. States at a charge of +1 and −1 aren't counted, since the whole cell rearranged. If they are counted, then by r²SCAN's own states, at +1 and −1, (+1/−1) lies 0.65 eV below the conduction-band bottom. A rearranged cell's energy may include the 0.82 eV that the perfect supercell gains too. The formation energy in mid-gap is then −0.33 eV, under the conditions of growth that favour the defect most."]}, "run_times": {"this_property": ["Our DFT code, r²SCAN single point (19 atoms, 32 k-points): 9 s on 4 vCPUs (AMD EPYC).", "Our DFT code, HSE06 single point with band energies (19 atoms, 3×3×3 k-mesh, bands at 1 k-point): 34 s on 16 vCPUs (AMD EPYC).", "Our DFT code, r²SCAN single point with band energies (19 atoms, 4×4×4 k-mesh, bands at 4 k-points): 11 s on 4 vCPUs (AMD EPYC).", "Our DFT code, r²SCAN DFPT Γ-point phonons, permittivity and Born charges with their ground state (19 atoms, 32 k-points, further k-points of its own for the field's response): 40 s on 16 vCPUs (AMD EPYC).", "pydefect, finite-size charge corrections, 6 runs: 2 to 3 s each on 4 vCPUs (AMD EPYC), summing to 16 s.", "Its runs, timed or not, include those on the perfect crystal, and any on an element, but not those behind its hull of competing phases."]}}